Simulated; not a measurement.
{"formula": "Sc6MgSn", "space_group": "P4/mmm", "property": "orbital make-up of the electronic states", "method": {"name": "r²SCAN, with Löwdin's projections of the states", "program": "our DFT code", "known_error": "In our tests on 61 crystals, our DFT code and VASP agreed within 0.05 eV on a centre and 1 point on a share nine times in ten, but another choice of orbitals often changes a share by 10 to 60% of itself, and typically moves a centre by 0.1 eV, or by 0.3 for an early metal's d and 0.7 for a metal's p."}, "notes": ["Our DFT code projects the states on free atoms' orbitals, made orthogonal by Löwdin's method, and our own script averages over energy, so counts and shares are approximate.", "A shell's centre is the mean energy of the middle 80% of its filled states, over all its element's atoms, and its marks are the means around their 10% and 90% points. Its count includes its share of the bonds, so a formally empty shell has one too.", "Energies are from the Fermi level, and states are counted down to −17 eV. A shell may have gaps between its marks, so its centre is a mean and needn't be a level. Weight in a distant band can pull a mark far out, and the centre too.", "Densities of states are of both spins, and are converged to about 5%, except beside narrow peaks and in dips. Those at the Fermi level are averaged over about 0.1 eV, so beside a steep edge they take in its tail.", "The rest of the states lies in shells that aren't named, such as most elements' outer s, or in no orbital, as between the atoms. Most metals' empty p shells aren't projected on, so their neighbours' counts and shares take in part of that weight.", "The d shell of Sc is wide enough to take in part of the neighbours' states, so its weight in the filled states and at the Fermi level can be too high.", "These states are calculated without spin–orbit coupling, which would split Sn 5p.", "The remaining notes are on the crystal's structure and ground state.", "r²SCAN can give a metal moments that are too large, or that the real one lacks, and can choose the wrong order."], "structure": {"cell": {"a": 4.531, "c": 9.208}, "sites": [["Sc", "1a", 0, 0, 0], ["Sc", "1b", 0, 0, 0.5], ["Sc", "4i", 0, 0.5, 0.2554], ["Mg", "1c", 0.5, 0.5, 0], ["Sn", "1d", 0.5, 0.5, 0.5]], "relaxed_in": "r²SCAN", "starting_structure": "a calculated one from the Alexandria database"}, "values": {"filled_shells": {"Sc 3d": {"electrons_per_atom": 1.9, "centre_eV": -1.03, "lower_mark_eV": -2.8, "upper_mark_eV": -0.2}, "Sn 5s": {"electrons_per_atom": 1.4, "centre_eV": -7.95, "lower_mark_eV": -8.5, "upper_mark_eV": -5.6}, "Sn 5p": {"electrons_per_atom": 3.5, "centre_eV": -2.66, "lower_mark_eV": -4.1, "upper_mark_eV": -1.3}}, "states_at_the_fermi_level_per_eV_per_atom": 0.75, "mean_states_per_eV_per_atom_in_ranges_from_the_fermi_level": {"−1.5 to 0 eV": 0.91, "−0.3 to 0 eV": 0.95, "0 to 0.3 eV": 0.87, "0 to 1.5 eV": 1.16}, "shares_at_the_fermi_level_percent": {"Sc 3d": 84, "Sn 5p": 2, "the rest": 14}, "states_at_the_fermi_level_per_eV_per_atom_of_its_element": {"Sc 3d": 0.84, "Sn 5s": 0.009, "Sn 5p": 0.13}}, "ground_state": {"method": "r²SCAN", "program": "our DFT code", "energy_above_hull_meV_per_atom": 34, "magnetic_order": "ferromagnetic"}, "notes_on_the_results": {"notes": ["Within 1.5 eV of the Fermi level the density of states, per eV and atom and averaged over about 0.1 eV, is highest (1.79) at +0.90 eV. It stays above half of that from +0.18 to +1.23 eV. Within 1.5 eV of the Fermi level it is lowest (0.50) at −1.40 eV."]}, "run_times": {"this_property": ["Our DFT code, r²SCAN single point with density of states (8 atoms, 256 k-points, 1,575-point k-mesh for the density of states, spin-polarised): 32 s on 16 vCPUs (AMD EPYC)."]}}